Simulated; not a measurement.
{"material": "Ga(010) on Ta-ended TaN(10−11) (tungsten carbide structure)", "family": "metal films on conducting carbides and nitrides", "design": {"metal": "Ga(010)", "substrate": "theta-TaN(10-11):Ta"}, "interface": "Ga(010) on Ta-ended TaN(10−11) (tungsten carbide structure)", "metal_structure": "α-gallium", "model": "A clean film on a clean face, at 0 K. It is strained to a common cell with at least six of its atoms to a layer, and never to a smaller one or a multiple of that, even where the two lattices match, so it usually meets the face at many different sites. The work of adhesion is the work to part them, or twice the metal's surface energy if that is less. The contact angle follows from it by the Young–Dupré equation.", "method": "r²SCAN+rVV10 with PAW at 450 eV, in the DFT code. The learned potential PET-MAD searched for the face's reconstruction and the film's placing, and DFT relaxed the lowest that it found, with the ceramic's lower half held and the film's outer layers rigid. There is no dipole correction. Each material's crystal and surface energy, and an insulator's band edges, were calculated once beforehand, and aren't among this design's timed runs.", "check_against_measurements": {"summary": "The work of adhesion was compared with published wetting, mostly read at second hand (Samsonov 1980, Xiao 1996, Nicholas 1998, Frage 2002, and others). Nearly all is of liquid drops, whose works were divided by 0.78, the median ratio of the liquids' measured tensions to the calculated surface energies. Only six pairs on these crystals were scored, too few for a verdict. Changes between Ag, Cu, Co and Ni on TiN were 0.89 J/m² off, against 1.68 for predicting none. The one change of substrate was 2.7 J/m² off, against a single doubtful angle for Co on ZrN, so the least change is supported only for a change of metal. On TiN and TiC, Ag, Cu, Co and Sn came out 0.5 to 1.2 J/m² too high. Pairs that reacted in the laboratory or were disputed were left out, though some are allowed here, such as Co on TiC. The angle was not scored, and the height is unchecked. Those six are all on the rock salt structure. Two that were found later, Cu on Mo₂C and Ag on Ti₂SnC, were missed by 0.1 and 0.2 J/m². The second was calculated to wet fully, so its value is just twice silver's surface energy. The other structures are unchecked, as are films of Sb, Bi and compounds.", "properties": {"work of adhesion": {"bar": "missed, with an error in a change of 1.30 J/m² where at most 0.45 was allowed, on 4 independent changes where 8 were needed", "least_change_taken_as_resolved": "1.5 J/m²"}}}, "warnings": ["This face's ending names its highest atoms, or an ionic crystal's highest cation, which needn't make up its whole outer plane."], "caution": "Some of these results are doubtful; see the notes after them.", "work_of_adhesion_J_per_m2": 2.64, "work_to_part_J_per_m2": 3.25, "work_to_part_before_sides_relax_J_per_m2": 3.66, "work_to_part_by_PET_MAD_J_per_m2": 2.79, "contact_angle_degrees": 0, "metal_surface_energy_J_per_m2": 1.32, "ceramic_surface_energy_mean_of_both_faces_J_per_m2": 3.71, "first_layer_above_highest_ceramic_atom_angstrom": 2.26, "first_layer_to_nearest_ceramic_atom": {"Ga–N": {"least_angstrom": 2.81, "mean_angstrom": 3.26}, "Ga–Ta": {"least_angstrom": 2.66, "mean_angstrom": 2.78}}, "in_the_top_angstrom_of_a_cell_of_the_bare_face": "1 Ta and 1 N", "area_angstrom2": 134.9, "film_principal_strains": [0.017, -0.0538], "angle_as_laid_between_film_shortest_in_plane_bond_and_face_shortest_repeat_degrees": 20.8, "k_mesh": [3, 2, 1], "crystals": ["TaN is indexed in P-6m2, with a = 2.930 Å, c = 2.880 Å, as DFT relaxed it. It started from the Crystallography Open Database's entry 1538016, which PET-MAD relaxed first.", "Ga is indexed in Cmce, with a = 4.461 Å, b = 7.564 Å, c = 4.491 Å, as DFT relaxed it."], "structure_relaxed_by_PET_MAD": {"cell_angstrom": [[-9.261, -2.737, 0.0], [2.993, -13.686, 0.0], [0.0, 0.0, 30.566]], "elements": ["N", "N", "N", "N", "N", "N", "N", "N", "N", "N", "N", "N", "Ta", "Ta", "Ta", "Ta", "Ta", "Ta", "Ta", "Ta", "Ta", "Ta", "Ta", "Ta", "N", "N", "N", "N", "N", "N", "N", "N", "N", "N", "N", "N", "Ta", "Ta", "Ta", "Ta", "Ta", "Ta", "Ta", "Ta", "Ta", "Ta", "Ta", "Ta", "N", "N", "N", "N", "N", "N", "N", "N", "N", "N", "N", "N", "Ta", "Ta", "Ta", "Ta", "Ta", "Ta", "Ta", "Ta", "Ta", "Ta", "Ta", "Ta", "N", "N", "N", "N", "N", "N", "N", "N", "N", "N", "N", "N", "Ta", "Ta", "Ta", "Ta", "Ta", "Ta", "Ta", "Ta", "Ta", "Ta", "Ta", "Ta", "N", "N", "N", "N", "N", "N", "N", "N", "N", "N", "N", "N", "Ta", "Ta", "Ta", "Ta", "Ta", "Ta", "Ta", "Ta", "Ta", "Ta", "Ta", "Ta", "Ga", "Ga", "Ga", "Ga", "Ga", "Ga", "Ga", "Ga", "Ga", "Ga", "Ga", "Ga", "Ga", "Ga", "Ga", "Ga", "Ga", "Ga", "Ga", "Ga", "Ga", "Ga", "Ga", "Ga", "Ga", "Ga", "Ga", "Ga", "Ga", "Ga", "Ga", "Ga", "Ga", "Ga", "Ga", "Ga", "Ga", "Ga", "Ga", "Ga", "Ga", "Ga", "Ga", "Ga", "Ga", "Ga", "Ga", "Ga", "Ga", "Ga", "Ga", "Ga", "Ga", "Ga", "Ga", "Ga", "Ga", "Ga", "Ga", "Ga", "Ga", "Ga", "Ga", "Ga", "Ga", "Ga", "Ga", "Ga", "Ga", "Ga", "Ga", "Ga", "Ga", "Ga", "Ga", "Ga", "Ga", "Ga", "Ga", "Ga", "Ga", "Ga", "Ga", "Ga"], "positions_angstrom": [[-3.219, -11.319, 5.5], [-7.327, -11.319, 5.5], [-2.174, -8.582, 5.5], [-6.283, -8.582, 5.5], [-1.13, -5.844, 5.5], [-5.238, -5.844, 5.5], [-0.085, -3.107, 5.5], [-4.193, -3.107, 5.5], [-8.302, -3.107, 5.5], [-0.155, -14.056, 5.5], [-4.264, -14.056, 5.5], [0.889, -11.319, 5.5], [-0.982, -12.172, 5.764], [-5.091, -12.172, 5.764], [0.062, -9.435, 5.764], [-4.046, -9.435, 5.764], [1.107, -6.698, 5.764], [-3.001, -6.698, 5.764], [-7.11, -6.698, 5.764], [-1.956, -3.96, 5.764], [-6.065, -3.96, 5.764], [-0.912, -1.223, 5.764], [-2.027, -14.909, 5.764], [-6.135, -14.909, 5.764], [-2.058, -13.329, 7.324], [-6.166, -13.329, 7.324], [-1.013, -10.591, 7.324], [-5.122, -10.591, 7.324], [0.032, -7.854, 7.324], [-4.077, -7.854, 7.324], [1.076, -5.117, 7.324], [-3.032, -5.117, 7.324], [-7.14, -5.117, 7.324], [-1.988, -2.38, 7.324], [-6.096, -2.38, 7.324], [2.05, -13.329, 7.324], [-3.074, -11.372, 7.636], [-7.182, -11.372, 7.636], [-2.029, -8.635, 7.636], [-6.137, -8.635, 7.636], [-0.984, -5.898, 7.636], [-5.093, -5.898, 7.636], [0.06, -3.16, 7.636], [-4.048, -3.16, 7.636], [-8.156, -3.16, 7.636], [-0.01, -14.109, 7.636], [-4.118, -14.109, 7.636], [1.035, -11.372, 7.636], [-4.073, -12.557, 9.235], [1.08, -9.82, 9.235], [-3.028, -9.82, 9.235], [-7.137, -9.82, 9.235], [-1.984, -7.083, 9.235], [-6.092, -7.083, 9.235], [-0.939, -4.346, 9.235], [-5.047, -4.346, 9.235], [0.106, -1.608, 9.235], [-4.003, -1.608, 9.235], [-5.118, -15.294, 9.235], [0.035, -12.557, 9.235], [-2.015, -13.343, 9.548], [-6.119, -13.344, 9.548], [-0.971, -10.605, 9.547], [-5.075, -10.605, 9.552], [0.077, -7.868, 9.548], [-4.029, -7.869, 9.553], [1.123, -5.131, 9.552], [-2.985, -5.133, 9.554], [-7.094, -5.131, 9.553], [-1.938, -2.398, 9.553], [-6.052, -2.396, 9.553], [2.098, -13.346, 9.549], [-1.972, -11.791, 11.138], [-6.075, -11.792, 11.136], [-0.926, -9.054, 11.137], [-5.03, -9.054, 11.166], [0.123, -6.319, 11.147], [-3.979, -6.322, 11.145], [-8.093, -6.317, 11.141], [-2.94, -3.589, 11.162], [-7.054, -3.581, 11.158], [-1.895, -0.851, 11.142], [-3.017, -14.531, 11.136], [2.14, -11.792, 11.133], [-4.032, -12.567, 11.476], [1.122, -9.838, 11.453], [-2.988, -9.837, 11.481], [-7.094, -9.837, 11.474], [-1.932, -7.103, 11.472], [-6.042, -7.098, 11.47], [-0.893, -4.366, 11.479], [-5.002, -4.367, 11.486], [0.15, -1.625, 11.479], [-3.955, -1.633, 11.462], [-5.079, -15.312, 11.477], [0.073, -12.575, 11.456], [-3.952, -11.03, 12.958], [1.198, -8.316, 12.946], [-2.902, -8.301, 12.983], [-7.016, -8.285, 12.93], [-1.85, -5.57, 12.962], [-5.962, -5.567, 12.976], [-0.82, -2.827, 12.966], [-4.92, -2.814, 12.937], [-9.061, -2.815, 12.97], [-0.893, -13.788, 12.921], [-5.013, -13.759, 12.948], [0.147, -11.025, 12.923], [-1.904, -11.822, 13.395], [-6.054, -11.812, 13.393], [-0.876, -9.079, 13.376], [-4.994, -9.09, 13.411], [0.176, -6.338, 13.409], [-3.921, -6.36, 13.381], [-8.04, -6.334, 13.375], [-2.886, -3.599, 13.422], [-7.004, -3.577, 13.412], [-1.848, -0.85, 13.372], [-2.968, -14.537, 13.372], [2.166, -11.818, 13.367], [-8.05, -4.873, 15.645], [-3.517, -5.051, 15.735], [-7.077, -9.583, 15.456], [-1.604, -10.339, 15.735], [2.409, -10.572, 15.746], [-2.756, -13.048, 15.741], [0.352, -15.56, 15.805], [0.326, -4.791, 15.727], [-4.719, -7.461, 15.796], [-0.421, -7.845, 15.776], [-5.101, -11.37, 15.864], [0.248, -12.622, 15.316], [-4.414, -15.282, 15.503], [-5.063, -2.966, 15.59], [-5.326, -5.334, 17.498], [-1.0, -6.194, 17.563], [-5.45, -9.41, 17.508], [0.239, -10.943, 17.42], [-5.862, -14.924, 17.567], [-1.623, -14.638, 17.39], [2.622, -15.518, 17.505], [-7.045, -7.275, 17.368], [-2.818, -8.304, 17.34], [-7.686, -11.373, 17.36], [-3.202, -11.171, 17.595], [1.138, -13.483, 17.516], [-3.928, -16.985, 17.443], [-2.054, -3.881, 17.44], [-7.616, -7.111, 19.859], [-3.219, -7.893, 19.859], [1.178, -8.675, 19.859], [-3.687, -12.194, 19.859], [0.71, -12.976, 19.859], [-4.155, -16.496, 19.859], [-2.751, -3.591, 19.859], [-8.833, -4.702, 19.859], [-4.436, -5.484, 19.859], [-0.039, -6.266, 19.859], [-4.904, -9.785, 19.859], [-0.507, -10.568, 19.859], [-5.372, -14.087, 19.859], [-0.975, -14.869, 19.859], [-5.418, -7.502, 21.284], [-1.021, -8.284, 21.284], [-5.885, -11.803, 21.284], [-1.489, -12.585, 21.284], [-6.353, -16.105, 21.284], [-1.956, -16.886, 21.284], [-0.553, -3.982, 21.284], [-6.634, -5.093, 21.284], [-2.238, -5.875, 21.284], [-7.102, -9.394, 21.284], [-2.706, -10.176, 21.284], [1.691, -10.958, 21.284], [-3.173, -14.478, 21.284], [1.223, -15.26, 21.284], [-7.382, -4.96, 23.641], [-2.985, -5.742, 23.641], [-7.85, -9.261, 23.641], [-3.453, -10.044, 23.641], [0.944, -10.826, 23.641], [-3.921, -14.345, 23.641], [0.476, -15.127, 23.641], [0.195, -4.115, 23.641], [-4.67, -7.635, 23.641], [-0.273, -8.417, 23.641], [-5.138, -11.936, 23.641], [-0.741, -12.718, 23.641], [-5.606, -16.238, 23.641], [-4.202, -3.333, 23.641], [-5.184, -5.351, 25.066], [-0.787, -6.133, 25.066], [-5.652, -9.652, 25.066], [-1.255, -10.434, 25.066], [-6.119, -13.954, 25.066], [-1.723, -14.736, 25.066], [2.674, -15.518, 25.066], [-6.868, -7.244, 25.066], [-2.472, -8.026, 25.066], [-7.336, -11.545, 25.066], [-2.94, -12.327, 25.066], [1.457, -13.109, 25.066], [-3.407, -16.628, 25.066], [-2.004, -3.724, 25.066]]}, "structure_relaxed_by_DFT": {"cell_angstrom": [[-9.261, -2.737, 0.0], [2.993, -13.686, 0.0], [0.0, 0.0, 30.566]], "elements": ["N", "N", "N", "N", "N", "N", "N", "N", "N", "N", "N", "N", "Ta", "Ta", "Ta", "Ta", "Ta", "Ta", "Ta", "Ta", "Ta", "Ta", "Ta", "Ta", "N", "N", "N", "N", "N", "N", "N", "N", "N", "N", "N", "N", "Ta", "Ta", "Ta", "Ta", "Ta", "Ta", "Ta", "Ta", "Ta", "Ta", "Ta", "Ta", "N", "N", "N", "N", "N", "N", "N", "N", "N", "N", "N", "N", "Ta", "Ta", "Ta", "Ta", "Ta", "Ta", "Ta", "Ta", "Ta", "Ta", "Ta", "Ta", "N", "N", "N", "N", "N", "N", "N", "N", "N", "N", "N", "N", "Ta", "Ta", "Ta", "Ta", "Ta", "Ta", "Ta", "Ta", "Ta", "Ta", "Ta", "Ta", "N", "N", "N", "N", "N", "N", "N", "N", "N", "N", "N", "N", "Ta", "Ta", "Ta", "Ta", "Ta", "Ta", "Ta", "Ta", "Ta", "Ta", "Ta", "Ta", "Ga", "Ga", "Ga", "Ga", "Ga", "Ga", "Ga", "Ga", "Ga", "Ga", "Ga", "Ga", "Ga", "Ga", "Ga", "Ga", "Ga", "Ga", "Ga", "Ga", "Ga", "Ga", "Ga", "Ga", "Ga", "Ga", "Ga", "Ga", "Ga", "Ga", "Ga", "Ga", "Ga", "Ga", "Ga", "Ga", "Ga", "Ga", "Ga", "Ga", "Ga", "Ga", "Ga", "Ga", "Ga", "Ga", "Ga", "Ga", "Ga", "Ga", "Ga", "Ga", "Ga", "Ga", "Ga", "Ga", "Ga", "Ga", "Ga", "Ga", "Ga", "Ga", "Ga", "Ga", "Ga", "Ga", "Ga", "Ga", "Ga", "Ga", "Ga", "Ga", "Ga", "Ga", "Ga", "Ga", "Ga", "Ga", "Ga", "Ga", "Ga", "Ga", "Ga", "Ga"], "positions_angstrom": [[-3.219, -11.319, 5.5], [-7.327, -11.319, 5.5], [-2.174, -8.582, 5.5], [-6.283, -8.582, 5.5], [-1.13, -5.844, 5.5], [-5.238, -5.844, 5.5], [-0.085, -3.107, 5.5], [-4.193, -3.107, 5.5], [-8.302, -3.107, 5.5], [-0.155, -14.056, 5.5], [-4.264, -14.056, 5.5], [0.889, -11.319, 5.5], [-0.982, -12.172, 5.764], [-5.091, -12.172, 5.764], [0.062, -9.435, 5.764], [-4.046, -9.435, 5.764], [1.107, -6.698, 5.764], [-3.001, -6.698, 5.764], [-7.11, -6.698, 5.764], [-1.956, -3.96, 5.764], [-6.065, -3.96, 5.764], [-0.912, -1.223, 5.764], [-2.027, -14.909, 5.764], [-6.135, -14.909, 5.764], [-2.058, -13.329, 7.324], [-6.166, -13.329, 7.324], [-1.013, -10.591, 7.324], [-5.122, -10.591, 7.324], [0.032, -7.854, 7.324], [-4.077, -7.854, 7.324], [1.076, -5.117, 7.324], [-3.032, -5.117, 7.324], [-7.14, -5.117, 7.324], [-1.988, -2.38, 7.324], [-6.096, -2.38, 7.324], [2.05, -13.329, 7.324], [-3.074, -11.372, 7.636], [-7.182, -11.372, 7.636], [-2.029, -8.635, 7.636], [-6.137, -8.635, 7.636], [-0.984, -5.898, 7.636], [-5.093, -5.898, 7.636], [0.06, -3.16, 7.636], [-4.048, -3.16, 7.636], [-8.156, -3.16, 7.636], [-0.01, -14.109, 7.636], [-4.118, -14.109, 7.636], [1.035, -11.372, 7.636], [-4.073, -12.557, 9.235], [1.08, -9.82, 9.235], [-3.028, -9.82, 9.235], [-7.137, -9.82, 9.235], [-1.984, -7.083, 9.235], [-6.092, -7.083, 9.235], [-0.939, -4.346, 9.235], [-5.047, -4.346, 9.235], [0.106, -1.608, 9.235], [-4.003, -1.608, 9.235], [-5.118, -15.294, 9.235], [0.035, -12.557, 9.235], [-2.018, -13.344, 9.546], [-6.123, -13.343, 9.545], [-0.975, -10.606, 9.544], [-5.08, -10.607, 9.548], [0.074, -7.867, 9.545], [-4.033, -7.868, 9.548], [1.118, -5.131, 9.548], [-2.988, -5.132, 9.552], [-7.096, -5.129, 9.551], [-1.943, -2.397, 9.552], [-6.054, -2.398, 9.55], [2.094, -13.346, 9.546], [-1.976, -11.792, 11.136], [-6.076, -11.793, 11.132], [-0.923, -9.056, 11.131], [-5.034, -9.054, 11.162], [0.122, -6.318, 11.144], [-3.977, -6.32, 11.139], [-8.091, -6.318, 11.142], [-2.94, -3.587, 11.17], [-7.049, -3.582, 11.16], [-1.896, -0.852, 11.145], [-3.014, -14.531, 11.139], [2.138, -11.793, 11.136], [-4.036, -12.567, 11.468], [1.12, -9.84, 11.45], [-2.988, -9.838, 11.468], [-7.093, -9.84, 11.463], [-1.934, -7.1, 11.464], [-6.043, -7.1, 11.463], [-0.893, -4.368, 11.472], [-4.998, -4.365, 11.482], [0.153, -1.626, 11.473], [-3.957, -1.631, 11.465], [-5.077, -15.313, 11.468], [0.074, -12.576, 11.452], [-3.964, -11.026, 12.959], [1.197, -8.313, 12.942], [-2.907, -8.302, 12.968], [-7.019, -8.293, 12.93], [-1.851, -5.57, 12.961], [-5.957, -5.567, 12.975], [-0.816, -2.829, 12.968], [-4.928, -2.817, 12.945], [-9.059, -2.817, 12.97], [-0.895, -13.778, 12.926], [-5.016, -13.761, 12.945], [0.137, -11.027, 12.919], [-1.916, -11.805, 13.377], [-6.064, -11.821, 13.374], [-0.884, -9.081, 13.354], [-5.002, -9.09, 13.383], [0.173, -6.34, 13.395], [-3.924, -6.359, 13.362], [-8.048, -6.337, 13.357], [-2.888, -3.607, 13.42], [-6.99, -3.583, 13.401], [-1.846, -0.84, 13.356], [-2.981, -14.529, 13.345], [2.159, -11.826, 13.353], [-7.99, -4.936, 15.648], [-3.446, -5.2, 15.744], [-7.104, -9.502, 15.462], [-1.698, -10.289, 15.713], [2.264, -10.532, 15.732], [-2.775, -13.032, 15.705], [0.381, -15.54, 15.783], [0.265, -4.748, 15.713], [-4.768, -7.469, 15.752], [-0.485, -7.846, 15.743], [-5.195, -11.437, 15.908], [0.204, -12.637, 15.3], [-4.243, -15.33, 15.545], [-4.958, -3.132, 15.815], [-5.366, -5.338, 17.459], [-0.995, -6.197, 17.518], [-5.366, -9.416, 17.45], [0.141, -11.003, 17.398], [-5.79, -14.799, 17.456], [-1.529, -14.548, 17.34], [2.58, -15.632, 17.445], [-7.051, -7.316, 17.342], [-2.795, -8.294, 17.286], [-7.793, -11.346, 17.331], [-3.224, -11.265, 17.551], [1.259, -13.483, 17.478], [-4.057, -17.05, 17.43], [-2.061, -3.907, 17.388], [-7.639, -7.098, 19.828], [-3.242, -7.88, 19.828], [1.155, -8.662, 19.828], [-3.71, -12.182, 19.828], [0.687, -12.964, 19.828], [-4.178, -16.483, 19.828], [-2.774, -3.579, 19.828], [-8.855, -4.69, 19.828], [-4.459, -5.472, 19.828], [-0.062, -6.254, 19.828], [-4.926, -9.773, 19.828], [-0.53, -10.555, 19.828], [-5.394, -14.074, 19.828], [-0.998, -14.857, 19.828], [-5.44, -7.489, 21.253], [-1.043, -8.272, 21.253], [-5.908, -11.791, 21.253], [-1.511, -12.573, 21.253], [-6.376, -16.092, 21.253], [-1.979, -16.874, 21.253], [-0.576, -3.97, 21.253], [-6.657, -5.081, 21.253], [-2.26, -5.863, 21.253], [-7.125, -9.382, 21.253], [-2.728, -10.164, 21.253], [1.669, -10.946, 21.253], [-3.196, -14.466, 21.253], [1.201, -15.248, 21.253], [-7.405, -4.948, 23.61], [-3.008, -5.73, 23.61], [-7.872, -9.249, 23.61], [-3.476, -10.031, 23.61], [0.921, -10.813, 23.61], [-3.944, -14.333, 23.61], [0.453, -15.115, 23.61], [0.172, -4.103, 23.61], [-4.693, -7.622, 23.61], [-0.296, -8.404, 23.61], [-5.16, -11.924, 23.61], [-0.764, -12.706, 23.61], [-5.628, -16.225, 23.61], [-4.225, -3.321, 23.61], [-5.206, -5.339, 25.035], [-0.81, -6.121, 25.035], [-5.674, -9.64, 25.035], [-1.277, -10.422, 25.035], [-6.142, -13.942, 25.035], [-1.745, -14.724, 25.035], [2.652, -15.506, 25.035], [-6.891, -7.231, 25.035], [-2.494, -8.013, 25.035], [-7.359, -11.533, 25.035], [-2.962, -12.315, 25.035], [1.435, -13.097, 25.035], [-3.43, -16.616, 25.035], [-2.026, -3.712, 25.035]]}, "work_of_adhesion_is_capped": "The calculated work to part is larger than the metal's own work of cohesion, so the work of adhesion is the latter. The work to part is the interface's, and a margin of under about 0.1 J/m² doesn't settle which would break first.", "notes_on_the_results": {"warnings": ["The first layer's atoms have moved sideways against one another by 0.9 Å in rms, so that layer has turned or rearranged under the rest of the film, and the results are for that structure. In PET-MAD this placing takes 2.79 J/m² to part, against a median of 2.77 for all 16.", "Ga(010) is a costly face of α-Ga (1.32 J/m², against 0.75 for (100) by the same method), so it overstates how strongly gallium can hold."]}, "run_times": ["search of a film's placings with PET-MAD (204 atoms): 292 s on 16 vCPUs (AMD EPYC).", "r²SCAN+rVV10 relaxation of a slab, 6 runs (84 to 204 atoms): 106 to 1,792 s each on 16 vCPUs (AMD EPYC, Intel Xeon)."]}